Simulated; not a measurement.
{"formula": "ScFe4Al", "space_group": "F-43m", "property": "orbital make-up of the electronic states", "method": {"name": "r²SCAN, with Löwdin's projections of the states", "program": "our DFT code", "known_error": "In our tests on 61 crystals, our DFT code and VASP agreed within 0.05 eV on a centre and 1 point on a share nine times in ten, but another choice of orbitals often changes a share by 10 to 60% of itself, and typically moves a centre by 0.1 eV, or by 0.3 for an early metal's d and 0.7 for a metal's p."}, "notes": ["Our DFT code projects the states on free atoms' orbitals, made orthogonal by Löwdin's method, and our own script averages over energy, so counts and shares are approximate.", "A shell's centre is the mean energy of the middle 80% of its filled states, over all its element's atoms, and its marks are the means around their 10% and 90% points. Its count includes its share of the bonds, so a formally empty shell has one too.", "Energies are from the Fermi level, and states are counted down to −12 eV, or −17 for Sc 3d and Al 3p. A shell may have gaps between its marks, so its centre is a mean and needn't be a level. Weight in a distant band can pull a mark far out, and the centre too.", "Densities of states are of both spins, and are converged to about 5%, except beside narrow peaks and in dips. Those at the Fermi level are averaged over about 0.1 eV, so beside a steep edge they take in its tail.", "The rest of the states lies in shells that aren't named, such as most elements' outer s, or in no orbital, as between the atoms. Most metals' empty p shells aren't projected on, so their neighbours' counts and shares take in part of that weight.", "The d shell of Sc is wide enough to take in part of the neighbours' states, so its weight in the filled states and at the Fermi level can be too high.", "The remaining notes are on the crystal's structure and ground state.", "r²SCAN puts the magnetic metals Cr, Fe and Co too low in energy beside many of their compounds, so one that has been made can seem unstable, most of all where that element is among its competing phases.", "r²SCAN can give a metal moments that are too large, or that the real one lacks, and can choose the wrong order."], "structure": {"cell": {"a": 6.909}, "sites": [["Sc", "4a", 0, 0, 0], ["Fe", "16e", 0.6251, 0.6251, 0.6251], ["Al", "4c", 0.25, 0.25, 0.25]], "relaxed_in": "r²SCAN", "starting_structure": "a calculated one from the Alexandria database"}, "values": {"filled_shells": {"Sc 3d": {"electrons_per_atom": 2.0, "centre_eV": -2.0, "lower_mark_eV": -4.7, "upper_mark_eV": -0.4}, "Fe 3d": {"electrons_per_atom": 6.8, "centre_eV": -2.31, "lower_mark_eV": -4.1, "upper_mark_eV": -0.7}, "Al 3p": {"electrons_per_atom": 2.6, "centre_eV": -3.29, "lower_mark_eV": -5.5, "upper_mark_eV": -0.9}}, "states_at_the_fermi_level_per_eV_per_atom": 1.08, "mean_states_per_eV_per_atom_in_ranges_from_the_fermi_level": {"−1.5 to 0 eV": 1.19, "−0.3 to 0 eV": 0.79, "0 to 0.3 eV": 0.86, "0 to 1.5 eV": 0.59}, "shares_at_the_fermi_level_percent": {"Fe 3d": 66, "Sc 3d": 13, "Al 3p": 6, "the rest": 14}, "states_at_the_fermi_level_per_eV_per_atom_of_its_element": {"Sc 3d": 0.87, "Fe 3d": 1.08, "Al 3p": 0.4}}, "ground_state": {"method": "r²SCAN", "program": "our DFT code", "energy_above_hull_meV_per_atom": 68, "magnetic_order": "ferromagnetic"}, "notes_on_the_results": {"notes": ["Within 1.5 eV of the Fermi level the density of states, per eV and atom and averaged over about 0.1 eV, is highest (1.78) at −0.95 eV. Within 1.5 eV of the Fermi level it is lowest (0.33) at +0.55 eV."]}, "run_times": {"this_property": ["Our DFT code, r²SCAN single point with density of states (6 atoms, 9×9×9 k-mesh, 17×17×17 k-mesh for the density of states, spin-polarised): 45 s on 4 vCPUs (AMD EPYC)."]}}